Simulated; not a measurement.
{"formula": "Er5Si4", "space_group": "Pnma", "property": "Bader charges", "method": {"name": "r²SCAN, with Bader's analysis of the density", "program": "our DFT code", "known_error": "In our tests on ten compounds of lanthanides with 4f in the core, our DFT code's charge on the lanthanide was 0.03 to 0.08 e higher than VASP's, and no other element's differed by more."}, "notes": ["Sites are numbered by element in the order of the structure's list, and are given only where an element's atoms differ by 0.05 e or more.", "A Bader charge is not an oxidation state: in a salt it's usually smaller, and in an alloy it also counts how the atoms share the space.", "Our own script averages the atoms' charges, and gives any maximum of the density on a bond between two like atoms of a non-metal or metalloid to those atoms.", "Electrons between the atoms, as in an electride, count as an atom's unless the density has a maximum there.", "The remaining notes are on the crystal's structure and ground state.", "Er is calculated as trivalent, with its 4f electrons held in the core, so their moment and levels are left out. Its PAW file is pslibrary's, regenerated with an added f projector that was set by agreement with VASP."], "caution": "The crystal's structure or ground state is in some doubt; see the notes after the results.", "structure": {"cell": {"a": 7.345, "b": 14.392, "c": 7.592}, "sites": [["Er", "4c", 0.1469, 0.25, 0.0099], ["Er", "8d", 0.0289, 0.5988, 0.6828], ["Er", "8d", 0.1833, 0.6232, 0.1788], ["Si", "4c", 0.0189, 0.25, 0.6047], ["Si", "4c", 0.2659, 0.25, 0.3708], ["Si", "8d", 0.1458, 0.0404, 0.9721]], "relaxed_in": "r²SCAN", "starting_structure": "a measured one from the Crystallography Open Database"}, "values": {"mean_charges_e": {"Er": 1.43, "Si": -1.79}, "charges_of_unlike_sites_e": {"Er1": 1.37, "Er2": 1.48, "Er3": 1.42, "Si1": -1.86, "Si2": -1.77, "Si3": -1.77}, "mean_basin_volumes_Å3": {"Er": 17.4, "Si": 28.4}}, "ground_state": {"method": "r²SCAN", "program": "our DFT code", "energy_above_hull_meV_per_atom": 21, "magnetic_order_without_4f_moments": "ferromagnetic", "kind_of_order_is_decided_in_this_method": false}, "notes_on_the_results": {"notes": ["The remaining notes are on the crystal's structure and ground state.", "The magnetic order is undecided, since the lowest states are too close to rank with confidence. DFT often gives a metal weak moments, outside its 4f shells, that the real one lacks, so this one's may not be real. In the real crystal, ordered 4f spins can induce such weak moments, and set their order."]}, "run_times": {"this_property": ["Our DFT code, r²SCAN single point with Bader charges (36 atoms, 120 k-points, spin-polarised): 2.6 min on 16 vCPUs (AMD EPYC)."]}}